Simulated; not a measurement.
{"formula": "Er2MgGe2", "space_group": "P4/mbm", "property": "plasma frequency and Fermi velocity", "method": {"name": "r²SCAN", "program": "Our DFT code and BoltzTraP2 26.3.1", "known_error": "In our tests on 28 metals, its plasma frequencies missed the measured ones by 13% in the median and were mostly too high, most of all in the magnets Fe and FeSn, at 1.7 and 2.6 times the measured."}, "notes": ["BoltzTraP2 interpolated the bands from 240 irreducible k-points. The sums over the Fermi surface are at 300 K, without spin–orbit coupling. The plasma frequency is Drude's, unscreened. All electrons are taken to have one mean free path λ, which isn't calculated. Correlations that make electrons heavier are left out.", "The remaining notes are on the crystal's structure and ground state.", "Er is calculated as trivalent, with its 4f electrons held in the core, so their moment and levels are left out. Its PAW file is pslibrary's, regenerated with an added f projector that was set by agreement with VASP."], "values": {"plasma_frequency_eV": 2.75, "rms_fermi_velocity_1e5_m_per_s": 5.16, "resistivity_times_mean_free_path_1e-16_ohm_m2": 34.7, "lowest_plasma_frequency_eV": 2.41, "highest_plasma_frequency_eV": 3.34, "resistivity_times_mean_free_path_along_best_axis_1e-16_ohm_m2": 23.5, "resistivity_times_mean_free_path_along_worst_axis_1e-16_ohm_m2": 45.7}, "structure": {"cell": {"a": 7.178, "c": 4.188}, "sites": [["Er", "4g", 0.1775, 0.6775, 0], ["Mg", "2b", 0, 0, 0.5], ["Ge", "4h", 0.3763, 0.8763, 0.5]], "relaxed_in": "r²SCAN", "starting_structure": "a calculated one from the Materials Project"}, "ground_state": {"method": "r²SCAN", "program": "our DFT code", "energy_above_hull_meV_per_atom": 0, "magnetic_order_without_4f_moments": "none"}, "notes_on_the_results": {"notes": ["The plasma frequency is 2.41 eV in the ab plane and 3.34 along c, with a root mean square of 2.75. On their own k-mesh, these sums have 0.24 states per eV and atom at the Fermi level.", "The resistivity times λ is 45.7 × 10⁻¹⁶ Ω m² in the ab plane and 23.5 along c, with a harmonic mean of 34.7."]}, "run_times": {"this_property": ["Our DFT code, r²SCAN single point with band energies (10 atoms, 192 k-points, bands at 48 k-points): 14 s on 4 vCPUs (AMD EPYC).", "Our DFT code, r²SCAN single point with band energies, 4 runs (10 atoms, 192 k-points): from 9 s (bands at 110 k-points) to 14 s (bands at 320 k-points) on 16 vCPUs (AMD EPYC), summing to 48 s.", "BoltzTraP2, band interpolation and Boltzmann transport, 3 runs (10 atoms, 5 bands): from 3 s (48 irreducible k-points) to 4 s (240 irreducible k-points) on 4 vCPUs (AMD EPYC), summing to 10 s.", "Together these used 14 vCPU-minutes."]}}